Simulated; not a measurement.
{"formula": "FeAl2O4", "space_group": "Fd-3m", "property": "relaxed structure and ground state", "method": {"name": "PBE+D3", "program": "dft", "in_general": "The crystal is relaxed with density functional theory in a plane-wave PAW code, using PBE+D3, with spin. That is PBE, a GGA functional, with the D3(BJ) correction for dispersion forces. DFT starts from a learned potential's guess (PET-MAD or PET-OMat) where that lies near the starting structure, and from the starting structure too where the guess goes far. A few collinear magnetic orders are tried wherever a moment survives, and the relaxation keeps the starting symmetry unless such an order lowers it. All this is at 0 K, for perfectly ordered crystals, without zero-point energy, spin–orbit coupling or a Hubbard U.", "caveats": ["The ground state's runs didn't search the filling of the open d or f shell, so a state of lower energy, perhaps with a gap, may have been missed."]}, "caution": "Some of these results are doubtful; see the notes after them.", "structure": {"origin_choice": 2, "cell": {"a": 8.155}, "sites": [["Fe", "8a", 0.125, 0.125, 0.125], ["Al", "16d", 0.5, 0.5, 0.5], ["O", "32e", 0.2648, 0.2648, 0.2648]], "relaxed_in": "PBE+D3", "starting_structure": "a calculated one from the Materials Project", "before_relaxation": {"space_group": "Fd-3m", "origin_choice": 2, "cell": {"a": 8.127}, "sites": [["Fe", "8a", 0.125, 0.125, 0.125], ["Al", "16d", 0.5, 0.5, 0.5], ["O", "32e", 0.2652, 0.2652, 0.2652]]}}, "values": {"volume_Å3_per_atom": 9.68, "density_g_per_cm3": 4.26, "formation_energy_eV_per_atom": -2.454, "band_gap_eV": 0.0, "magnetic_order": "antiferromagnetic", "net_spin_moment_μB_per_formula_unit": 0.0, "largest_atomic_spin_moment_μB": 3.13}, "notes_on_the_results": {"notes": ["Relaxed FeAl₂O₄: space group Fd-3m, 14 atoms in the primitive cell, 9.68 Å³ per atom, 4.26 g/cm³", "Neighbours: Fe has 4 O at 1.97 Å [FeO₄ tetrahedron]. Al has 6 O at 1.93 Å [AlO₆ octahedron, angles 83 to 97°]. O has 3 Al at 1.93 Å and 1 Fe at 1.97 Å. The shortest Al–Al distance is 2.88 Å, Fe–Al 3.38 Å and Fe–Fe 3.53 Å.", "Formation energy: −2.454 eV per atom, from ferromagnetic bcc Fe (space group Im-3m), fcc Al (space group Fm-3m) and O₂ molecules.", "D3's coefficients for Fe aren't steady in this crystal. As its lengths go from 85% to 102%, their change moves D3's energy by 53 meV per atom, by the program s-dftd3. In our tests of HSE06+D3, crystals in which it moved by over 8 meV per atom typically came out 2% larger in volume than in r²SCAN+rVV10, and others 3% smaller. So this cell and its energy may be false.", "Magnetism: antiferromagnetic, with no net moment. Spins are opposed in all of the Fe–Fe pairs at 3.53 Å. The spins form alternating (100) layers, 2.0 Å apart. The moments within atomic spheres, whose radii are about 0.4 of each atom's shortest bond and so grow with it, are Fe ±3.13, O ±0.06 μB.", "This is the lowest state found from 14 collinear starts. On the structure relaxed from parallel spins, rougher runs with fewer k-points give the states these energies in meV per Fe, by the share of Fe–Fe pairs that are opposed: this order (all at 3.53 Å), −34; 3/4 at 3.53 Å, −19.6; half at 3.53 Å, −2.4; 1/4 at 3.53 Å, −0.9; parallel, 0. With the full k-points, and relaxed only where that promised a gain, this state lies 34 meV per Fe below parallel spins. Relaxing this order promised next to no gain, so its structure is the one to which the parallel start relaxed. The list leaves out the state without moments, which lies at +2012.", "The Fe ions lie on a symmetry axis with their d level partly filled. Uniform strains that split it led to no clearly lower state, but no run started from a Jahn–Teller distortion that alternates from ion to ion. So PBE+D3 could have missed a gap that needs such a distortion, or an order of the orbitals or charges.", "Band gap (PBE+D3): none, so it is a metal. The density of states at the Fermi level, averaged over about 0.1 eV, is 1.16 per eV per atom."], "on_the_method": {"caveats": ["D3's coefficients for Fe aren't steady in this crystal. As its lengths go from 85% to 102%, their change moves D3's energy by 53 meV per atom, by the program s-dftd3. In our tests of HSE06+D3, crystals in which it moved by over 8 meV per atom typically came out 2% larger in volume than in r²SCAN+rVV10, and others 3% smaller. So this cell and its energy may be false.", "D3's coefficients change steeply with this crystal's size, which may have given it a false cell, energy, modulus or magnetic order."]}}, "run_times": {"this_calculation": ["PBE+D3 single point, 23 runs: from 2 s (14 atoms, 5×5×5 k-mesh, light settings) to 30 s (14 atoms, 9×9×9 k-mesh, spin-polarised) on 4 vCPUs, summing to 4.4 min.", "PBE+D3 relaxation (14 atoms, 7×7×7 k-mesh, spin-polarised, 5 steps): 11 s on 16 vCPUs (AMD EPYC).", "PBE+D3 single point with band energies (14 atoms, 9×9×9 k-mesh, bands at 72 k-points, spin-polarised): 13 s on 16 vCPUs (AMD EPYC).", "s-dftd3, D3 dispersion energies at several volumes (14 atoms): 1 s on 4 vCPUs (AMD EPYC).", "Together these used 24 vCPU-minutes."]}}